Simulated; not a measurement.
{"formula": "FeCoAl2", "space_group": "P4/mmm", "property": "magnetic moments under pressure", "method": {"name": "r²SCAN, from cells of slightly less and more volume with the shape and atoms relaxed, at 0 K", "program": "dft", "known_error": "In our tests of r²SCAN on three strongly magnetic metals, the net moment's fall with pressure was within 12% of the measured one in two of them, but three times too small in YFe₂, and in 29 crystals whose d ln m/d ln V was 1 or more, another meta-GGA found no magnetic order in half, and typically differed by a factor of two in the rest."}, "notes": ["The remaining notes are on the crystal's structure and ground state.", "r²SCAN puts the magnetic metals Cr, Fe and Co too low in energy beside many of their compounds, so one that has been made can seem unstable, most of all where that element is among its competing phases.", "r²SCAN can give a metal moments that are too large, or that the real one lacks, and can choose the wrong order."], "values": {"log_moment_slope_with_log_volume": 2.04, "hydrostatic_bulk_modulus_GPa": 151}, "structure": {"cell": {"a": 2.781, "c": 6.177}, "sites": [["Fe", "1a", 0, 0, 0], ["Co", "1b", 0, 0, 0.5], ["Al", "2h", 0.5, 0.5, 0.2642]], "relaxed_in": "r²SCAN", "starting_structure": "a calculated one from the Alexandria database"}, "ground_state": {"method": "r²SCAN", "program": "dft", "energy_above_hull_meV_per_atom": 15, "magnetic_order": "antiferromagnetic"}, "notes_on_the_results": {"notes": ["With 2% less and more volume (steps of 0.02 in ln V), and the shape and atoms relaxed, in the same magnetic order, the pressure changes by +3.17 and −2.88 GPa, which is a bulk modulus of 151 GPa. Each 1% of volume changes a by 0.28% and c by 0.43%.", "The integral of the spin density's size, which is 0.77 μB per atom, changes by −4.03% when squeezed and by +4.12% when stretched, so d ln m/d ln V is 2.04."]}, "run_times": {"this_property": ["r²SCAN relaxation in a fixed cell, 5 runs (8 atoms, 968 k-points, spin-polarised): from 9 s (2 steps) to 12 s (3 steps) on 16 vCPUs (AMD EPYC), summing to 50 s."]}}